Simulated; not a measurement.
{"formula": "BaGeF6", "space_group": "R-3m", "property": "surface energy and band edges", "of": {"face": "(1 0 -1 0)", "termination": "F (out of 3 F), with 2 F (out of 3 F) at 0.72 Å and BaGe at 1.45 Å beneath it as cut"}, "method": {"name": "r²SCAN on a slab, with HSE06 for the band edges that are marked so", "program": "dft", "known_error": "In our tests on ten faces, ionisation energies were on average 0.4 eV off in HSE06 and 0.8 in r²SCAN, and up to 1.1 and 1.7 too low (MgO), and seven faces' affinities 0.3 and 0.4 eV off on average, and up to 0.9 and 1.2; the surface energy is untested."}, "notes": ["The band edges are the crystal's own, and leave out the face's states in the gap.", "The cut isn't flat, but goes round some atoms.", "The cut breaks 15.3 Ba–F (2.79 Å) bonds per nm², for the two new faces together.", "The slab is bare and stoichiometric. A learned potential (PET-OMat) chose its cut and starting positions, from which r²SCAN relaxed it, with its middle held. A reconstruction may have been missed.", "The remaining notes are on the crystal's structure and ground state.", "The gap of a halide in r²SCAN is typically 25 to 35% too narrow, by our tests."], "caution": "Some of these results are doubtful; see the notes after them.", "values": {"surface_energy_J_per_m2": 0.37, "ionisation_energy_eV": 9.62, "electron_affinity_eV": 2.55, "ionisation_energy_hse06_eV": 10.79, "electron_affinity_hse06_eV": 2.22, "gap_at_face_eV": 6.62, "filled_surface_states_above_valence_top_eV": 0.44, "tensile_surface_stress_averaged_over_directions_N_per_m": 0.7, "outer_atoms_move_out_from_slab_middle_A": {"F": -0.05}}, "structure": {"cell": {"a": 7.341, "c": 7.107}, "sites": [["Ba", "3a", 0, 0, 0], ["Ge", "3b", 0, 0, 0.5], ["F", "18h", 0.1137, 0.8863, 0.6515]], "relaxed_in": "r²SCAN", "starting_structure": "a measured one from the Crystallography Open Database", "slab": {"atoms": 64, "thickness_A": 17.0, "surface_cell": {"a": 7.11, "b": 7.34, "gamma": 90.0}}}, "ground_state": {"method": "r²SCAN", "program": "dft", "energy_above_hull_meV_per_atom": 0, "magnetic_order": "none"}, "notes_on_the_results": {"notes": ["The gap is wider than any in our tests, so the band edges may be off by more than in those."]}, "run_times": {"this_property": ["The learned potential PET-OMat, first guess at the structure, which DFT may not use (8 atoms): 15 s on 4 vCPUs (AMD EPYC).", "The learned potential PET-OMat, screening and relaxations of candidate slabs, 3 runs (at most 128 atoms): from 49 s (1 face) to 7.3 min (12 faces) on 16 vCPUs, summing to 9.1 min.", "r²SCAN relaxation in a fixed cell, 6 runs (cell with vacuum): from 11 s (24 atoms, 12 k-points, 5 steps) to 34 s (40 atoms, 9 k-points, 5 steps) on 16 vCPUs (AMD EPYC), summing to 2.4 min.", "r²SCAN single point, 7 runs: from 9 s (8 atoms, 108 k-points) to 38 s (40 atoms, 4 k-points, cell with vacuum) on 4 vCPUs (AMD EPYC), summing to 2.4 min.", "r²SCAN single point, 5 runs (cell with vacuum): from 11 s (32 atoms, 15 k-points) to 20 s (64 atoms, 9 k-points) on 16 vCPUs (AMD EPYC), summing to 78 s.", "r²SCAN single point with band energies, 3 runs (cell with vacuum): from 37 s (48 atoms, 15 k-points, bands at 22 k-points) to 42 s (64 atoms, 9 k-points, bands at 16 k-points) on 16 vCPUs (AMD EPYC), summing to 2.0 min.", "r²SCAN single point with band energies, 2 runs (8 atoms, bands at 1 k-point): 7 s (54 k-points) and 7 s (80 k-points) on 4 vCPUs (AMD EPYC).", "HSE06 single point (8 atoms, 54 k-points): 9 s on 16 vCPUs (AMD EPYC).", "HSE06 single point, 3 runs (cell with vacuum): from 1.8 min (24 atoms, 6 k-points) to 8.4 min (40 atoms, 4 k-points) on 16 vCPUs (AMD EPYC), summing to 14 min.", "Together these used 7.8 vCPU-hours.", "These runs were for 3 cuts of its faces together."]}}